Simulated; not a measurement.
{"film": "amorphous Ga–Zn oxide (Ga:Zn = 2:1)", "defect": "an oxygen vacancy", "method": "Plane-wave PAW DFT in VASP 6.6.1, with the potentials In_d, Ga_d_GW, Zn, O and H, at 450 eV, in a periodic amorphous cell of about 72 metal atoms, made self-consistent at the one k-point (¼, ¼, ¼). Each run begins with a rough one in PBEsol, which in a charged cell gives a BRMIX warning, as it starts from neutral atoms. Every run is a single point at a structure that r²SCAN relaxed in our DFT code, in a cell that a learned potential had quenched. A defect's structure is a minimum from a search about one site. It needn't be the lowest there, nor its charge the stable one. The cell has one defect for about 100 O, and a uniform background cancels any charge. Its O are matched to the perfect film's by the least movement, which also names any vacant site, and a distance from the defect is from the nearest of that site and its H. r²SCAN and LAK are meta-GGAs, and HSE06 is a screened hybrid. A hyperfine coupling, as ESR or ENDOR sees it, is between the cell's one unpaired electron and a nucleus, with the atoms at rest, scalar relativity and no spin–orbit coupling. It has an isotropic (Fermi contact) part and a dipolar one, and its principal values include both. The core's polarisation is included for O, and left out for the metals. The nuclear g-factors are 5.586 for ¹H, −0.758 for ¹⁷O, 1.231 for ¹¹⁵In, 1.344 for ⁶⁹Ga and 0.350 for ⁶⁷Zn, from PySCF's table. An atom's spin is that within its own sphere, so the atoms' spins add up to less than one, and H's small sphere holds only about 37% of a neutral H atom's. The spread is the share of the atoms over which the spin lies, by the participation ratio of their spins' sizes. The pattern's standard deviation is that in field of all the ESR lines together, resolved splittings included, from the couplings of all the cell's In, Ga and H, taken as those isotopes, over all directions, at a g of 2 and in a much greater field. It isn't one line's width, and where one nucleus gives most of it, ESR may see separate lines. In, Ga and Zn count as bonded to O within 2.65, 2.35 and 2.5 Å, and to H within 2.45, 2.2 and 2.25, and H to O within 1.3.", "film's_making": "The film is modelled by 8 cubic, periodic and stoichiometric cells of 168 atoms, with no surface and no hydrogen of their own. A learned potential cooled each from a melt, at 10 K/ps from 1,900 to 700 K, at no pressure. r²SCAN relaxed the cells to zero pressure, though a cube keeps a shear stress of about 1 GPa, and aged them: it put a vacancy (neutral, and +2) or a proton at each O, or a hydride beside each metal atom, relaxed, undid that and relaxed again, and kept any form that was over 0.04 eV lower with no O–O or metal–metal bond. A wider search can still find lower ones. A sputtered or ALD film isn't made so, and its structure may differ.", "known_errors": "Such a form is almost never the stable one, and many sites have none. Of about 2,100, 99% lay over the mean of the two neighbouring charges in HSE06, and a neutral H atom by 1.7 to 3.2 eV. In eight small radicals in r²SCAN, each element's largest principal values were on average within 3% of those of PySCF with all electrons. In another, whose spin lies in a p orbital of O, r²SCAN's isotropic part there was 50% too large, and HSE06's 4%. At a Zn with spin in its d shell, the core's term that is left out can exceed the isotropic coupling. In six defects' cells in r²SCAN, four k-points moved the largest isotropic coupling by at most 3%, though in three the gap closed, so a larger cell, which wasn't tried, might not hold the electron so. LAK's and HSE06's values are at r²SCAN's structure, and would differ at their own. No second code has repeated a film.", "lab_check": "Against the largest principal values at ten nuclei, of interstitial Zn in ZnSe, H in CaF₂, muonium in MgO and the radicals ZnH, GaO and InO, HSE06's median miss was 5%, with eight within 30%, which passes our bars of 15% and three quarters. r²SCAN's was 5%, and LAK's 6%. But the only Ga and In among them, in GaO and InO, were 46 and 68% too small in HSE06, 30 and 44% in r²SCAN, and 10 and 12% in LAK. We found no measured coupling of a vacancy, or in a film.", "series": "Hyperfine couplings: oxygen vacancies in amorphous Ga–Zn oxide (Ga:Zn = 2:1)", "cell": {"name": "cell 4, site 104", "atoms_with_no_defect": "Ga48 Zn24 O96", "side_Å": 12.8, "film's_density_g/cm³": 5.08}, "charge": "+1", "metals_about_the_vacant_site_in_the_perfect_film": "Ga2Zn", "atoms_within_4_Å_of_the_defect_or_described_below,_by_their_numbers_in_this_cell,_xyz_in_Å": "the vacant site: 0.00 0.00 0.00; Ga 34: -1.06 1.31 -0.39; Zn 61: 0.60 -0.72 2.10; O 102: -1.38 0.30 -1.91; O 87: 2.32 -0.70 1.32; O 106: 1.64 -2.32 -1.04; O 117: -0.19 0.72 2.97; O 153: -2.86 1.08 0.35; Ga 32: 2.89 0.89 0.60; O 99: -0.87 2.73 1.19; O 81: 2.82 0.56 -1.22; Ga 47: 2.29 -0.94 -2.11; O 84: -0.80 2.97 -1.29; O 158: 2.01 2.23 1.51; Ga 43: -0.28 0.59 -3.31; O 136: 0.08 -2.55 2.36; O 139: -2.55 -1.11 2.12; Ga 13: 0.52 2.35 2.58; Ga 17: -3.53 -0.63 0.67; O 116: 1.17 -0.50 -3.46; Zn 70: -2.68 -1.02 -2.56; Ga 16: -2.59 2.29 1.73; O 163: -3.43 -1.58 -0.87; Ga 3: -0.88 3.71 -2.93; Ga 9: -0.72 4.37 0.08", "about_this_form": ["In r²SCAN this form's highest filled level lies over the conduction edge or within 0.6 eV of it, so in a larger cell the band may take its electrons."], "electrons": "one more than O²⁻, OH⁻, H⁻ and H₂ need", "spin's_spread": {"r²SCAN": 0.029, "LAK": 0.029, "HSE06": 0.023}, "atom_with_the_most_spin_in_its_sphere": {"r²SCAN": "Ga 34", "LAK": "Ga 34", "HSE06": "Ga 34"}, "nuclei,_which_are_any_H_and_the_atoms_with_the_most_spin_or_contact_density": [{"nucleus": "⁶⁹Ga of atom 34", "neighbours": "O at 1.85, 1.91, 1.96 and 2.14 Å; nearest metal Ga at 2.79 Å", "from_the_defect_Å": 1.73, "in_the_perfect_film": "O at 1.84, 1.88, 1.89, 1.91 and 2.25 Å; nearest metal Ga at 2.84 Å", "moved_from_there_Å": 0.2, "spin_in_s,_p_and_d": {"r²SCAN": "0.144 0.095 0.006", "LAK": "0.148 0.094 0.005", "HSE06": "0.157 0.101 0.009"}, "isotropic_coupling_MHz": {"r²SCAN": 2853, "LAK": 2962, "HSE06": 3081}, "principal_values_MHz": {"r²SCAN": [2794, 2795, 2971], "LAK": [2898, 2899, 3090], "HSE06": [3017, 3018, 3209]}}, {"nucleus": "¹⁷O of atom 102", "neighbours_(and_how_many_O_each_metal_has)": "Ga at 1.80 Å (4 O), Ga at 1.85 Å (4 O), Zn at 1.97 Å (4 O)", "from_the_defect_Å": 2.37, "in_the_perfect_film": "Ga at 1.82 Å (4 O), Ga at 1.88 Å (5 O), Zn at 1.92 Å (3 O)", "moved_from_there_Å": 0.51, "spin_in_s,_p_and_d": {"r²SCAN": "0.010 0.053 0.000", "LAK": "0.011 0.060 0.000", "HSE06": "0.011 0.054 0.000"}, "isotropic_coupling_MHz": {"r²SCAN": -96, "LAK": -99, "HSE06": -100}, "principal_values_MHz": {"r²SCAN": [-85, -86, -118], "LAK": [-88, -88, -121], "HSE06": [-88, -89, -123]}}, {"nucleus": "¹⁷O of atom 99", "neighbours_(and_how_many_O_each_metal_has)": "Ga at 1.86 Å (4 O), Ga at 1.98 Å (5 O), Ga at 2.00 Å (4 O), Ga at 2.14 Å (4 O)", "from_the_defect_Å": 3.1, "in_the_perfect_film": "Ga at 1.85 Å (4 O), Ga at 1.94 Å (5 O), Ga at 1.99 Å (4 O), Ga at 2.25 Å (5 O)", "moved_from_there_Å": 0.06, "spin_in_s,_p_and_d": {"r²SCAN": "0.007 0.040 0.000", "LAK": "0.007 0.043 0.000", "HSE06": "0.008 0.041 0.000"}, "isotropic_coupling_MHz": {"r²SCAN": -69.7, "LAK": -70.1, "HSE06": -73.0}, "principal_values_MHz": {"r²SCAN": [-61.2, -61.4, -86.5], "LAK": [-61.4, -61.6, -87.2], "HSE06": [-64.1, -64.2, -90.7]}}, {"nucleus": "⁶⁷Zn of atom 61", "neighbours": "O at 1.86, 1.88 and 1.91 Å; nearest metal Ga at 3.10 Å", "from_the_defect_Å": 2.3, "in_the_perfect_film": "O at 1.90, 1.91, 1.96 and 2.02 Å; nearest metal Ga at 3.07 Å", "moved_from_there_Å": 0.28, "spin_in_s,_p_and_d": {"r²SCAN": "0.003 0.004 0.006", "LAK": "0.001 0.003 0.008", "HSE06": "0.003 0.005 0.005"}, "isotropic_coupling_MHz": {"r²SCAN": 13.0, "LAK": 6.6, "HSE06": 13.0}, "principal_values_MHz": {"r²SCAN": [10.9, 12.1, 15.9], "LAK": [4.3, 5.6, 10.1], "HSE06": [11.0, 12.0, 16.1]}}, {"nucleus": "⁶⁷Zn of atom 70", "neighbours": "O at 1.94, 1.97, 1.97 and 2.34 Å; nearest metal Ga at 2.98 Å", "from_the_defect_Å": 3.84, "in_the_perfect_film": "O at 1.91, 1.92 and 1.96 Å; nearest metal Zn at 2.95 Å", "moved_from_there_Å": 0.13, "spin_in_s,_p_and_d": {"r²SCAN": "0.005 0.002 0.002", "LAK": "0.005 0.002 0.002", "HSE06": "0.005 0.002 0.001"}, "isotropic_coupling_MHz": {"r²SCAN": 23.2, "LAK": 20.8, "HSE06": 20.9}, "principal_values_MHz": {"r²SCAN": [22.3, 23.0, 24.3], "LAK": [19.9, 20.5, 22.0], "HSE06": [20.1, 20.6, 22.1]}}, {"nucleus": "⁶⁹Ga of atom 3", "neighbours": "O at 1.80, 1.81, 1.90 and 1.96 Å; nearest metal Zn at 2.89 Å", "from_the_defect_Å": 4.81, "in_the_perfect_film": "O at 1.82, 1.82, 1.88 and 1.99 Å; nearest metal Zn at 2.83 Å", "moved_from_there_Å": 0.1, "spin_in_s,_p_and_d": {"r²SCAN": "0.003 0.001 0.000", "LAK": "0.003 0.001 0.000", "HSE06": "0.003 0.001 0.000"}, "isotropic_coupling_MHz": {"r²SCAN": 67.2, "LAK": 57.7, "HSE06": 56.9}, "principal_values_MHz": {"r²SCAN": [66.2, 66.4, 69.2], "LAK": [56.6, 56.8, 59.9], "HSE06": [55.6, 55.9, 59.0]}}, {"nucleus": "⁶⁹Ga of atom 9", "neighbours": "O at 1.85, 1.94, 1.95, 1.96 and 1.98 Å; nearest metal Ga at 3.09 Å", "from_the_defect_Å": 4.43, "in_the_perfect_film": "O at 1.84, 1.94, 1.95, 1.96 and 2.00 Å; nearest metal Ga at 3.03 Å", "moved_from_there_Å": 0.08, "spin_in_s,_p_and_d": {"r²SCAN": "0.003 0.000 0.000", "LAK": "0.002 0.000 0.000", "HSE06": "0.002 0.000 0.000"}, "isotropic_coupling_MHz": {"r²SCAN": 51.5, "LAK": 42.3, "HSE06": 43.1}, "principal_values_MHz": {"r²SCAN": [50.9, 51.3, 52.3], "LAK": [41.7, 42.0, 43.1], "HSE06": [42.3, 42.8, 44.1]}}], "ESR_pattern's_standard_deviation_mT": {"whole": {"r²SCAN": 114.1, "LAK": 118.4, "HSE06": 123.2}, "without_the_nucleus_that_adds_most": {"r²SCAN": 5.0, "LAK": 4.0, "HSE06": 3.7}}, "run_times": ["r²SCAN single point with spin, and hyperfine couplings, in VASP (167 atoms): 1,630 s on 16 vCPUs (Intel Xeon).", "LAK single point with spin, and hyperfine couplings, in VASP (167 atoms): 2,228 s on 16 vCPUs (AMD EPYC).", "HSE06 single point with spin, and hyperfine couplings, in VASP (167 atoms): 3,343 s on 32 vCPUs (AMD EPYC)."]}